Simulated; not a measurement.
{"formula": "K2Np2O7", "space_group": "Imma", "property": "relaxed structure and formation energy", "method": {"name": "r²SCAN", "program": "dft", "known_error": "On compounds of Pa to Cm in our tests, with or without rVV10, it missed over 50 measured formation enthalpies by 0.07 to 0.08 eV per atom and 147 volumes by 2.2% on average."}, "notes": ["A learned potential took the relaxation's first steps, and DFT finished it. No distortion of lower symmetry was looked for, except any that an order of spins or orbitals brings, so the crystal may be unstable against one.", "The values with spin–orbit coupling rest on a further run, with no atom moved and the spins started along c. All the others leave it out. With Pa to Cm we haven't tested the coupling's effect on the formation energy against measurement, and it can differ much between functionals and between programs.", "The hull is built from a list of measured and predicted phases of these elements, in the same method. Most of those were relaxed by a learned potential and then loosely by DFT, which in a few left the potential's cell as it was.", "In our tests the cohesive energies of Th to Cm missed by up to 1 eV per atom.", "A label such as K1 counts that element's sites, in the structure's order.", "The formation energy is relative to bcc K, α-Np and O₂ molecules.", "A partly filled 5f shell has several states in r²SCAN, and a calculation can end in one that is up to 0.1 eV per atom above the lowest, with another gap and another ranking of the magnetic orders.", "The moments on neptunium are the spins alone, without the orbital moment, which opposes the spin and is usually as large or larger. The real moments on neptunium, and their order, may be quite different, or they may vanish.", "Neptunium has no stable isotope, so this crystal is radioactive.", "With spin–orbit coupling a gap in r²SCAN is usually too narrow, so it needn't be nearer the real one than the gap without.", "r²SCAN can choose the wrong magnetic order, or give one to a crystal that really has none."], "values": {"formation_energy_eV_per_atom": -2.895, "energy_above_hull_meV_per_atom": 0, "cohesive_energy_eV_per_atom": 5.65, "band_gap_eV": 1.48, "gap_is_direct": false, "least_direct_gap_eV": 1.49, "density_g_per_cm3": 6.06, "volume_Å3_per_atom": 16.54, "magnetic_order": "ferrimagnetic", "kind_of_order_is_decided_in_this_method": true, "net_moment_μB_per_formula_unit": 0.0, "formation_energy_with_spin_orbit_eV_per_atom": -2.938, "band_gap_with_spin_orbit_eV": 1.14, "dimensions_of_bonding": 3, "is_polar": false, "nearest_neighbours_Å": {"Np–O": 1.84, "K–O": 2.62}, "neighbours": {"K1": "8 O (2 at 2.62, 4 at 2.83 and 2 at 3.09 Å) [KO₈ hexagonal bipyramid]", "K2": "8 O (4 at 2.79 and 4 at 3.06 Å)", "Np1": "6 O (2 at 1.84 and 4 at 2.20 Å, the nearest two 180° apart) [NpO₆ octahedron, uneven bonds, angles 85 to 95°]", "Np2": "6 O (4 at 2.03 and 2 at 2.12 Å) [NpO₆ octahedron]", "O1 and O3": "2 Np at 2.03 to 2.20 Å (140 to 144° apart) and 2 K at 2.83 to 3.09 Å", "O2": "1 Np at 1.84 Å and 3 K (1 at 2.62 and 2 at 2.79 Å)"}, "shortest_distances_of_other_pairs_Å": {"K–K": 3.99, "K–Np": 3.99, "Np–Np": 3.99}, "lowest_mixture_of_other_formulas": [{"formula": "K2NpO4", "space_group": "I4/mmm", "share_of_atoms": 0.53, "formation_energy_eV_per_atom": -2.722, "structure_is_from": "the Materials Project"}, {"formula": "KNp6O18", "space_group": "P1", "share_of_atoms": 0.379, "formation_energy_eV_per_atom": -2.989, "structure_is_by_analogy": true}, {"formula": "KNpO4", "space_group": "P2_1/c", "share_of_atoms": 0.091, "formation_energy_eV_per_atom": -2.61, "structure_is_from": "Alexandria"}], "energy_above_that_mixture_meV_per_atom": -82}, "measured": ["Measured on K2Np2O7 (phase not stated): formation enthalpy -2932 kJ/mol (298.15 K).", "Measured on K2Np2O7 (phase not stated): formation enthalpy -2.7626 eV/atom (298.15 K)."], "structure": {"cell": {"a": 8.057, "b": 11.074, "c": 8.157}, "sites": [["K", "4a", 0, 0, 0], ["K", "4c", 0.25, 0.25, 0.25], ["Np", "4b", 0, 0, 0.5], ["Np", "4d", 0.25, 0.25, 0.75], ["O", "4e", 0, 0.25, 0.8305], ["O", "8h", 0, 0.0806, 0.3026], ["O", "16j", 0.2013, 0.1215, 0.5786]], "relaxed_in": "r²SCAN", "before_relaxation": {"source": "a calculated one from the Alexandria database", "space_group": "Imma", "cell": {"a": 8.096, "b": 11.18, "c": 8.281}, "sites": [["K", "4a", 0, 0, 0], ["K", "4c", 0.25, 0.25, 0.25], ["Np", "4b", 0, 0, 0.5], ["Np", "4d", 0.25, 0.25, 0.75], ["O", "4e", 0, 0.25, 0.8307], ["O", "8h", 0, 0.0818, 0.3027], ["O", "16j", 0.1994, 0.121, 0.5807]]}}, "notes_on_the_results": {"notes": ["Through its 6 O, Np1 shares corners with 4 Np (Np–O–Np 140°). Through its 6 O, Np2 shares corners with 6 Np (Np–O–Np 140 to 144°). That count leaves out K.", "Another structure of this formula, one built by analogy with a form of K₂U₂O₇, in space group P2_1/c, lies 7 meV per atom above the crystal.", "The relaxed crystal is itself among the listed phases, one from Alexandria.", "The band gap is indirect, from the zone-boundary point k = (0, 1, 0) to Γ. Both edges of the gap belong to the spin of the positive moments. The least direct gap within one spin lies at Γ. r²SCAN puts the filled 5f levels of neptunium too high and the empty ones too low, so the real gap may be much wider than r²SCAN's, as it was by 1.5 to 2 eV in our tests of three dioxides. Here k is in the reciprocal axes of the conventional cell."]}, "run_times": {"relaxation_and_ground_state": ["The learned potential PET-OMat, first guess at the structure, which DFT may not use (22 atoms): 13 s on 4 vCPUs (AMD EPYC).", "r²SCAN single point, 7 runs (22 atoms): from 33 s (3×3×3 k-mesh, light settings) to 71 s (3×3×3 k-mesh, spin-polarised, light settings) on 4 vCPUs (Intel Xeon), summing to 6.8 min.", "r²SCAN single point, 22 runs (spin-polarised): from 22 s (22 atoms, 3×3×3 k-mesh, light settings) to 3.9 min (44 atoms, 16 k-points, light settings) on 16 vCPUs (Intel Xeon), summing to 31 min.", "r²SCAN relaxation (22 atoms, 3×3×3 k-mesh, spin-polarised, 5 steps): 55 s on 16 vCPUs (Intel Xeon).", "r²SCAN single point with band energies, 3 runs (22 atoms, spin-polarised): from 21 s (16 k-points, bands at 14 k-points) to 1.9 min (128 k-points, bands at 53 k-points) on 16 vCPUs (Intel Xeon), summing to 2.9 min.", "r²SCAN+SOC single point with band energies, 2 runs (22 atoms, 16 k-points): 2.5 min (bands at 14 k-points) and 12 min (with a search for the band edges over many further k-points) on 16 vCPUs (Intel Xeon).", "Together these used 14 vCPU-hours."]}}